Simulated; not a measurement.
{"formula": "La2Pt3ZnAl4", "space_group": "P-4m2", "property": "orbital make-up of the electronic states", "method": {"name": "r²SCAN, with Löwdin's projections of the states", "program": "our DFT code", "known_error": "In our tests on 61 crystals, our DFT code and VASP agreed within 0.05 eV on a centre and 1 point on a share nine times in ten, but another choice of orbitals often changes a share by 10 to 60% of itself, and typically moves a centre by 0.1 eV, or by 0.3 for an early metal's d and 0.7 for a metal's p."}, "notes": ["Our DFT code projects the states on free atoms' orbitals, made orthogonal by Löwdin's method, and our own script averages over energy, so counts and shares are approximate.", "A shell's centre is the mean energy of the middle 80% of its filled states, over all its element's atoms, and its marks are the means around their 10% and 90% points. Its count includes its share of the bonds, so a formally empty shell has one too.", "In our tests against measurement (in arXiv:1505.05245 and arXiv:2007.11150), r²SCAN put the d states of Zn and Cd 1.6 to 3.2 eV too high.", "Energies are from the Fermi level, and states are counted down to −12 eV, or −17 for La 5d, Zn 3d and Al 3p. A shell may have gaps between its marks, so its centre is a mean and needn't be a level. Weight in a distant band can pull a mark far out, and the centre too.", "Densities of states are of both spins, and are converged to about 5%, except beside narrow peaks and in dips. Those at the Fermi level are averaged over about 0.1 eV, so beside a steep edge they take in its tail.", "The rest of the states lies in shells that aren't named, such as most elements' outer s, or in no orbital, as between the atoms. Most metals' empty p shells aren't projected on, so their neighbours' counts and shares take in part of that weight.", "The d shell of La is wide enough to take in part of the neighbours' states, so its weight in the filled states and at the Fermi level can be too high.", "The f shell of La is empty in the free atom, so its count is mixed in from other states, and its weight in the filled states and at the Fermi level depends much on the projection.", "These states are calculated without spin–orbit coupling, which would split Pt 5d."], "values": {"filled_shells": {"La 5d": {"electrons_per_atom": 2.2, "centre_eV": -2.43, "lower_mark_eV": -6.3, "upper_mark_eV": -0.2}, "La 4f": {"electrons_per_atom": 0.2, "centre_eV": -1.89, "lower_mark_eV": -4.7, "upper_mark_eV": -0.2}, "Pt 5d": {"electrons_per_atom": 9.0, "centre_eV": -3.69, "lower_mark_eV": -5.0, "upper_mark_eV": -2.3}, "Zn 3d": {"electrons_per_atom": 9.9, "centre_eV": -7.52, "lower_mark_eV": -7.7, "upper_mark_eV": -7.2}, "Al 3p": {"electrons_per_atom": 2.3, "centre_eV": -3.05, "lower_mark_eV": -7.2, "upper_mark_eV": -0.3}}, "states_at_the_fermi_level_per_eV_per_atom": 0.7, "mean_states_per_eV_per_atom_in_ranges_from_the_fermi_level": {"−1.5 to 0 eV": 0.53, "−0.3 to 0 eV": 0.75, "0 to 0.3 eV": 0.59, "0 to 1.5 eV": 0.42}, "shares_at_the_fermi_level_percent": {"Al 3p": 41, "La 5d": 31, "Pt 5d": 13, "La 4f": 3, "the rest": 12}, "states_at_the_fermi_level_per_eV_per_atom_of_its_element": {"La 5d": 1.09, "La 4f": 0.1, "Pt 5d": 0.3, "Zn 3d": 0.017, "Al 3p": 0.73}}, "structure": {"cell": {"a": 4.343, "c": 10.415}, "sites": [["La", "2g", 0, 0.5, 0.2492], ["Pt", "1a", 0, 0, 0], ["Pt", "2g", 0, 0.5, 0.6285], ["Zn", "1b", 0.5, 0.5, 0], ["Al", "1c", 0.5, 0.5, 0.5], ["Al", "1d", 0, 0, 0.5], ["Al", "2g", 0, 0.5, 0.8695]], "relaxed_in": "r²SCAN", "starting_structure": "a calculated one from the Alexandria database"}, "ground_state": {"method": "r²SCAN", "program": "our DFT code", "energy_above_hull_meV_per_atom": 17, "magnetic_order": "none"}, "notes_on_the_results": {"notes": ["Within 1.5 eV of the Fermi level the density of states, per eV and atom and averaged over about 0.1 eV, is highest (0.76) at −0.10 eV. It stays above half of that from −1.33 to +0.68 eV. Within 1.5 eV of the Fermi level it is lowest (0.25) at the lower end of that range."]}, "run_times": {"this_property": ["Our DFT code, r²SCAN single point with density of states (10 atoms, 256 k-points, 1,575-point k-mesh for the density of states): 26 s on 16 vCPUs (AMD EPYC)."]}}